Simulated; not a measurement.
{"formula": "Mg2Sn3", "space_group": "Imma", "property": "electric field gradients and quadrupole couplings", "method": {"name": "r²SCAN", "program": "dft", "known_error": "In our tests on 74 crystals, 83 quadrupole couplings of various elements lay typically 10% from the measured ones, and within 25% four times in five, though small ones can be far off."}, "notes": ["The gradients are for atoms at rest. Vzz is the tensor's principal value of largest size. A coupling is the size of eQVzz/h, for the isotope's tabulated quadrupole moment Q (Stone, IAEA, INDC(NDS)-0833, 2021). A site's number counts its element's sites in the structure's order.", "Spin–orbit coupling is left out, which can move the gradients at and beside Sn. In our tests it moved some heavy elements' by next to nothing, and Bi's in Bi₂Se₃ by over half.", "The remaining notes are on the crystal's structure and ground state.", "r²SCAN puts grey tin, the reference for Sn, about 0.1 eV per atom too far below white tin, the metal (against the real difference in Mehl et al., arXiv:2010.07168). So a metal's formation energy can be about 0.1 eV too high for each Sn atom, as our fit to measured intermetallics also finds, with a wide scatter. That changes its energy above the hull only where elemental Sn is a competing phase."], "caution": "Some of these results are doubtful; see the notes after them.", "values": {"sites": {"Mg1": {"Vzz_1e21_V_per_m2": -0.12, "asymmetry": 0.34, "Vzz_axis": "along b", "isotope": "25Mg", "quadrupole_coupling_size_MHz": 0.573, "highest_NQR_line_MHz": 0.168}, "Mg2": {"Vzz_1e21_V_per_m2": 0.47, "asymmetry": 0.97, "Vzz_axis": "along c", "isotope": "25Mg", "quadrupole_coupling_size_MHz": 2.24, "highest_NQR_line_MHz": 0.596}, "Sn1": {"Vzz_1e21_V_per_m2": 10.7, "asymmetry": 0.67}, "Sn2": {"Vzz_1e21_V_per_m2": -5.68, "asymmetry": 0.49}}}, "structure": {"cell": {"a": 4.901, "b": 6.835, "c": 15.197}, "sites": [["Mg", "4e", 0, 0.25, 0.1684], ["Mg", "4e", 0, 0.25, 0.4856], ["Sn", "4a", 0, 0, 0], ["Sn", "8h", 0, 0.0316, 0.6753]], "relaxed_in": "r²SCAN", "starting_structure": "a calculated one from the Alexandria database"}, "ground_state": {"method": "r²SCAN", "program": "dft", "energy_above_hull_meV_per_atom": 150, "magnetic_order": "none"}, "notes_on_the_results": {"notes": ["At Mg1, a coarser mesh of k-points changes the gradient by 17%.", "At Sn1 and Sn2, a coarser mesh of k-points may change the gradient by up to a quarter, or by 0.04 × 10²¹ V/m² where it is small.", "Where the asymmetry is near 1, Vzz's sign and axis say little.", "The remaining notes are on the crystal's structure and ground state.", "The crystal's relaxation began in space group C2/c with 10 atoms in the primitive cell, and ended within 0.03 Å of the higher symmetry of space group Imma."]}, "run_times": {"this_property": ["r²SCAN single point with electric field gradients, 2 runs (10 atoms): 10 s (960 k-points) and 20 s (1,536 k-points) on 16 vCPUs (AMD EPYC)."]}}